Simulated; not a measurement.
{"formula": "Nb2Ir2GaSb", "space_group": "I-42d", "property": "point defect", "of": {"defect": "Nb vacancy"}, "method": {"name": "HSE06 supercell at one k-point, with the atoms held where r²SCAN left them after a search in PBEsol, and corrected for its size", "program": "VASP 6.6.1, with our DFT code for the band gap and the permittivities, and pydefect 0.10.1 for the correction"}, "notes": ["Charges from +3 to −3 were calculated, in a supercell of 60 atoms whose images lie 11.4 Å apart. There, at one mean-value k-point, away from Γ, VASP relaxed 19 defect structures with PBEsol, and then, with r²SCAN, the best at each charge that the defect held. A relaxation stops, often at its first step in the second functional, once it is predicted to gain under 4 meV more in the first or 8 meV in the second, and that gain is counted. One that runs out of steps may have up to 50 meV left. The size correction (after Kumagai and Oba) uses a static permittivity of 28, from our DFT code's perturbation theory with r²SCAN. That functional gives this crystal a direct gap of only 0.55 eV, so the permittivity is a rough one, from a coarse k-mesh that avoids the points of high symmetry.", "Each charge's spin was chosen at a k-point that splits degenerate levels, and in PBEsol unless another came close there, so a higher one may be the true one.", "The remaining notes are on the crystal's structure and ground state.", "In an intermetallic compound, boride, carbide or silicide of a transition metal, the gap in r²SCAN can be too wide as well as too narrow."], "caution": "Some of these results are doubtful; see the notes after them.", "structure": {"cell": {"a": 6.107, "c": 12.198}, "sites": [["Nb", "8c", 0, 0, 0.2445], ["Ir", "8d", 0.2458, 0.25, 0.125], ["Ga", "4a", 0, 0, 0], ["Sb", "4b", 0, 0, 0.5]], "relaxed_in": "r²SCAN", "starting_structure": "a calculated one from the Open Quantum Materials Database"}, "values": {"host_band_gap_eV": 0.97, "stable_charges": [1, 0, -2, -3], "further_charges_may_be_stable": true, "transition_levels": [{"charges": "+1/0", "above_valence_band_eV": 0.55, "below_conduction_band_eV": 0.43}, {"charges": "0/-2", "above_valence_band_eV": 0.58, "below_conduction_band_eV": 0.39}, {"charges": "-2/-3", "above_valence_band_eV": 0.74, "below_conduction_band_eV": 0.23}]}, "ground_state": {"method": "r²SCAN", "program": "our DFT code", "energy_above_hull_meV_per_atom": 0, "magnetic_order": "none"}, "notes_on_the_results": {"notes": ["VASP then ran HSE06 on five of the defect's structures and on the perfect cell, with the atoms held. Those are the states that were stable in r²SCAN or might become so, and the hybrid hasn't tested any other charge. The valence-band top is the perfect cell's highest level, moved by r²SCAN's step from its k-point to the true top, and the gap of 1.0 eV is HSE06's by our DFT code. These values leave out spin–orbit coupling, which narrows the ground state's gap by 0.02 eV.", "As the Fermi level rises through the gap, the defect's charge goes from +1 to 0, then −2, then −3. (+1/0) lies 0.55 eV above the valence-band top and 0.43 eV below the conduction-band bottom. (0/−2) lies 0.58 eV above the valence-band top and 0.39 eV below the conduction-band bottom. It takes more than one electron at once, but there the charge −1 lies 0.02 eV higher, so near that a negative U isn't shown. (−2/−3) lies 0.74 eV above the valence-band top and 0.23 eV below the conduction-band bottom.", "Counting from the valence-band top, the study from r²SCAN's energies, in the same gap, has (+1/0) at 0.58 eV; (0/−1) at 0.65 eV; (−1/−2) at 0.66 eV; (−2/−3) at 0.81 eV.", "At a charge of +1, its 4 nearest Ir (at first 2.59 to 2.70 Å away) move about 0.05 Å inwards, its 3 nearest Ga (at first 2.98 to 3.05 Å away) move about 0.05 Å outwards, and its 3 nearest Sb (at first 3.05 to 3.12 Å away) move about 0.05 Å inwards. At a charge of 0, with one unpaired electron and 55% of the atoms' spin on two Ir and two Nb, its 4 nearest Ir (at first 2.59 to 2.70 Å away) move by under 0.05 Å on average, its 3 nearest Ga (at first 2.98 to 3.05 Å away) move about 0.05 Å outwards, and its 3 nearest Sb (at first 3.05 to 3.12 Å away) move about 0.05 Å inwards. At a charge of −2, with three unpaired electrons and 51% of the atoms' spin on four Ir and two Nb, its 4 nearest Ir (at first 2.59 to 2.70 Å away) move about 0.1 Å outwards, its 3 nearest Ga (at first 2.98 to 3.05 Å away) move by under 0.05 Å on average, and its 3 nearest Sb (at first 3.05 to 3.12 Å away) move about 0.1 Å inwards. At a charge of −3, with two unpaired electrons and 48% of the atoms' spin on three Ir and one Nb, its 4 nearest Ir (at first 2.59 to 2.70 Å away) move about 0.1 Å outwards, its 3 nearest Ga (at first 2.98 to 3.05 Å away) move about 0.05 Å inwards, and its 3 nearest Sb (at first 3.05 to 3.12 Å away) move about 0.15 Å inwards.", "That near the conduction-band bottom, and at so high a charge, (−2/−3) may not lie in the gap at all, given the error of the correction for the cell's size.", "In r²SCAN another spin lay about as low at a charge of −1, −2 and −3. The hybrid wasn't run with that spin, so such a charge may be more stable than it seems here."], "on_the_method": {"known_error": "This sort of defect wasn't checked systematically, but donors' levels deeper than 0.1 eV were 0.3 eV from measured ones on average, and anion vacancies' 0.5 eV."}}, "run_times": {"this_property": ["Our DFT code, r²SCAN single point (12 atoms, 36 k-points): 15 s on 4 vCPUs (Intel Xeon).", "Our DFT code, HSE06 single point with band energies (12 atoms, 75 k-points, bands at 4 k-points): 89 s on 16 vCPUs (AMD EPYC).", "Our DFT code, r²SCAN single point with band energies (12 atoms, 75 k-points, bands at 4 k-points): 15 s on 4 vCPUs (Intel Xeon).", "Our DFT code, r²SCAN DFPT permittivity and Born charges with their ground state (12 atoms, 32 k-points): 17 min on 4 vCPUs (Intel Xeon).", "Our DFT code, r²SCAN DFPT Γ-point phonons with their ground state (12 atoms, 32 k-points): 15 min on 16 vCPUs (Intel Xeon).", "pydefect, finite-size charge corrections, 27 runs: 2 to 3 s each on 4 vCPUs (AMD EPYC), summing to 55 s.", "Its runs, timed or not, include those on the perfect crystal, and the semilocal search for the defect's structures."]}}